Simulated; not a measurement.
{"formula": "CdGaCl4", "space_group": "P-1", "property": "one free layer's structure and bands, and the energy to peel it off the crystal", "method": {"name": "r²SCAN+rVV10, with HSE06 for the gap that is marked so", "program": "dft", "known_error": "In our tests its exfoliation energies lay within the wide scatter of measurements for three crystals and 35% under the one measurement for a fourth, the gaps of 11 monolayers were on average a fifth narrower than tunnelling spectra give on a substrate (which itself narrows them), and the ionisation energies of three dichalcogenides were within 0.15 eV of the usual values on a substrate, so that with the narrow gaps their affinities came out 0.4 to 0.6 eV too large, while wide-gap BN's ionisation energy was 1.5 eV too small. Those tests were all without HSE06."}, "notes": ["The layer's values leave out spin–orbit coupling.", "The shortest contact between the crystal's layers is Cl–Cl.", "The layer was relaxed with about 14 Å of vacuum between its images, keeping its symmetry, and wasn't tested for distortions or unstable vibrations. Its cell is converged to about 0.3% by its stress, with any steps made between relaxations in fixed cells.", "The space group and the ground state are the bulk crystal's, as are the sizes of the errors in the later notes, though their warnings about the method hold for the layer too.", "The remaining notes are on the crystal's structure and ground state.", "The gap of a halide in r²SCAN+rVV10 is typically 25 to 35% too narrow, by our tests."], "caution": "Some of these results are doubtful; see the notes after them.", "values": {"exfoliation_energy_meV_per_Å2": 11.1, "exfoliation_energy_meV_per_atom": 33, "layer_band_gap_eV": 3.39, "layer_gap_is_direct": false, "layer_least_direct_gap_eV": 3.78, "layer_valence_top_at": "M", "layer_conduction_bottom_at": "Γ", "layer_band_gap_hse06_eV": 3.91, "layer_ionisation_energy_eV": 6.58, "layer_electron_affinity_eV": 3.19, "layer_magnetic_order": "none", "layer_thickness_between_outermost_nuclei_Å": 5.95, "layer_strain_when_freed_percent": {"least": 0.0, "greatest": 0.7}, "layer_spacing_in_the_crystal_Å": 8.99, "shortest_contact_between_layers_Å": 3.69}, "structure": {"free_layer": {"layer_group_in_its_standard_setting": "p-1", "cell": {"a": 6.446, "b": 6.445, "gamma": 120.05}, "columns": ["element", "x", "y", "height_Å"], "atoms": [["Cd", 0.0008, 0.0021, -1.3], ["Cd", 0.9992, 0.9979, 1.3], ["Ga", 0.6674, 0.335, -2.148], ["Ga", 0.3326, 0.665, 2.148], ["Cl", 0.3411, 0.3151, -2.973], ["Cl", 0.9744, 0.6619, -2.968], ["Cl", 0.6873, 0.0281, -2.967], ["Cl", 0.6667, 0.334, -0.001], ["Cl", 0.3333, 0.666, 0.001], ["Cl", 0.3127, 0.9719, 2.967], ["Cl", 0.0256, 0.3381, 2.968], ["Cl", 0.6589, 0.6849, 2.973]], "relaxed_in": "r²SCAN+rVV10"}, "bulk_crystal": {"cell": {"a": 6.43, "b": 6.43, "c": 9.253, "alpha": 82.93, "beta": 76.44, "gamma": 59.72}, "sites": [["Cd", "2i", 0.0532, 0.4922, 0.3556], ["Ga", "2i", 0.2508, 0.8343, 0.7398], ["Cl", "2i", 0.0924, 0.8383, 0.1732], ["Cl", "2i", 0.2042, 0.5233, 0.8292], ["Cl", "2i", 0.3342, 0.8337, 0.5009], ["Cl", "2i", 0.4545, 0.1827, 0.1681]], "relaxed_in": "r²SCAN+rVV10", "starting_structure": "a guess, made by putting other elements into another crystal's structure, and relaxing or resizing it with learned potentials"}}, "ground_state": {"method": "r²SCAN+rVV10", "program": "dft", "energy_above_hull_meV_per_atom": 52, "magnetic_order": "none"}, "notes_on_the_results": {"notes": ["Where the edges lie is less sure than the gap, since other valleys may come close.", "In HSE06, by the DFT code, at the same positions and without spin–orbit coupling, the layer's gap is 3.91 eV, indirect by 0.39 eV. The crystal's gap in HSE06 is 3.69 eV."]}, "run_times": {"this_property": ["r²SCAN+rVV10 single point, 11 runs (12 atoms): from 10 s (48 k-points) to 23 s (16 k-points, cell with vacuum) on 4 vCPUs, summing to 2.3 min.", "r²SCAN+rVV10 relaxation in a fixed cell, 5 runs (12 atoms, 16 k-points, cell with vacuum): from 6 s to 16 s (both of those: 4 steps) on 16 vCPUs, summing to 45 s.", "r²SCAN+rVV10 single point with band energies, 2 runs (12 atoms, 16 k-points, cell with vacuum): 24 s (bands at 60 k-points) and 32 s (bands at 79 k-points) on 16 vCPUs (Intel Xeon).", "HSE06 single point with band energies (12 atoms, 9 k-points, bands at 5 k-points, cell with vacuum): 15 s on 32 vCPUs (AMD EPYC).", "HSE06 single point with band energies (12 atoms, 18 k-points, bands at 4 k-points): 9 s on 16 vCPUs (AMD EPYC).", "Together these used 47 vCPU-minutes."]}}